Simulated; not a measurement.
{"formula": "Ca5Sn2P6", "space_group": "Pbam", "property": "elastic stiffness", "method": {"name": "r²SCAN, from the stresses under strains of about 1% with the atoms relaxed, at 0 K", "program": "dft", "known_error": "In our tests of r²SCAN on semiconductors and insulators without moments, the bulk modulus was typically 6% from the measured one (167 crystals), and the shear modulus 4%, mostly too high (57)."}, "notes": ["The constants are the independent ones, in Voigt's notation, with x along a and y in the plane of a and b.", "The first three moduli are a polycrystal's, as Hill's means of Reuss's and Voigt's bounds, and they give the sound speeds and the Debye temperature. The hydrostatic bulk modulus is a single crystal's, in the limit of zero pressure. The minimum conductivity is Cahill's estimate of what vibrations alone would carry in the same solid fully disordered, at high temperature, and isn't the crystal's.", "An elastically stable crystal can still have unstable vibrations.", "The values leave out spin–orbit coupling."], "values": {"bulk_modulus_GPa": 52.6, "shear_modulus_GPa": 30.8, "young_modulus_GPa": 77.4, "poisson_ratio": 0.26, "elastically_stable": true, "elastic_constants_GPa": {"C11": 101, "C12": 21.6, "C13": 19.6, "C22": 114, "C23": 28.9, "C33": 120, "C44": 17.7, "C55": 30.5, "C66": 26.5}, "density_g_per_cm3": 3.34, "hydrostatic_bulk_modulus_GPa": 52.4, "bulk_modulus_bounds_GPa": [52.4, 52.9], "shear_modulus_bounds_GPa": [29.0, 32.6], "universal_anisotropy_index": 0.64, "bulk_over_shear_modulus": 1.71, "young_moduli_along_x_y_z_GPa": [95.6, 104, 111], "linear_compressibilities_along_x_y_z_per_TPa": [7.5, 5.93, 5.66], "longitudinal_sound_speed_km_per_s": 5.3, "transverse_sound_speed_km_per_s": 3.04, "mean_sound_speed_km_per_s": 3.38, "debye_temperature_K": 349, "minimum_lattice_thermal_conductivity_W_per_m_K": 0.76}, "structure": {"cell": {"a": 11.155, "b": 13.83, "c": 4.024}, "sites": [["Ca", "2a", 0, 0, 0], ["Ca", "4g", 0.0724, 0.2478, 0], ["Ca", "4g", 0.1585, 0.51, 0], ["Sn", "4h", 0.1779, 0.7235, 0.5], ["P", "4g", 0.1815, 0.8373, 0], ["P", "4h", 0.0022, 0.6138, 0.5], ["P", "4h", 0.1543, 0.0989, 0.5]], "relaxed_in": "r²SCAN", "starting_structure": "a calculated one from the Alexandria database"}, "ground_state": {"method": "r²SCAN", "program": "dft", "energy_above_hull_meV_per_atom": 14, "magnetic_order": "none"}, "notes_on_the_results": {"notes": ["The remaining notes are on the crystal's structure and ground state.", "Another structure of this formula, one built by analogy with a form of Ca₅Sn₂As₆, in space group Pbam too but with its atoms arranged differently, lies 11 meV per atom below the crystal.", "At its size, the gap in r²SCAN is typically 20 to 40% too narrow, by our tests, and can be under half the real one."]}, "run_times": {"this_property": ["r²SCAN relaxation in a fixed cell for the elastic constants, 7 runs (26 atoms, 80 k-points): from 31 s (3 steps) to 3.4 min (7 steps) on 16 vCPUs, summing to 12 min.", "r²SCAN single point for the elastic constants (26 atoms, 80 k-points): 41 s on 16 vCPUs (Intel Xeon).", "Together these used 3.3 vCPU-hours."]}}